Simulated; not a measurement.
{"formula": "Cu5Au6Ga", "space_group": "Immm", "property": "plasma frequency and Fermi velocity", "method": {"name": "r²SCAN", "program": "The DFT code and BoltzTraP2 26.3.1", "known_error": "In our tests on 28 metals, its plasma frequencies missed the measured ones by 13% in the median and were mostly too high, most of all in the magnets Fe and FeSn, at 1.7 and 2.6 times the measured."}, "notes": ["BoltzTraP2 interpolated the bands from 4063 irreducible k-points. The sums over the Fermi surface are at 300 K, without spin–orbit coupling. The plasma frequency is Drude's, unscreened. All electrons are taken to have one mean free path λ, which isn't calculated. Correlations that make electrons heavier are left out."], "values": {"plasma_frequency_eV": 7.81, "rms_fermi_velocity_1e5_m_per_s": 10.9, "resistivity_times_mean_free_path_1e-16_ohm_m2": 8.99, "lowest_plasma_frequency_eV": 7.78, "highest_plasma_frequency_eV": 7.85, "resistivity_times_mean_free_path_along_best_axis_1e-16_ohm_m2": 8.82, "resistivity_times_mean_free_path_along_worst_axis_1e-16_ohm_m2": 9.2}, "structure": {"cell": {"a": 4.166, "b": 6.821, "c": 12.503}, "sites": [["Cu", "2a", 0, 0, 0], ["Cu", "4i", 0, 0, 0.3311], ["Cu", "4j", 0.5, 0, 0.1674], ["Au", "4h", 0, 0.253, 0.5], ["Au", "8l", 0, 0.2488, 0.1673], ["Ga", "2d", 0.5, 0, 0.5]], "relaxed_in": "r²SCAN", "starting_structure": "a calculated one from the Alexandria database"}, "ground_state": {"method": "r²SCAN", "program": "dft", "energy_above_hull_meV_per_atom": 16, "magnetic_order": "none"}, "notes_on_the_results": {"notes": ["The plasma frequency is 7.85 eV along c, 7.81 along a and 7.78 along b, with a root mean square of 7.81. On their own k-mesh, these sums have 0.29 states per eV and atom at the Fermi level.", "The resistivity times λ is 8.82 × 10⁻¹⁶ Ω m² along a, 8.98 along c and 9.20 along b, with a harmonic mean of 8.99."]}, "run_times": {"this_property": ["r²SCAN single point with band energies, 15 runs (12 atoms, 240 k-points): from 14 s (bands at 77 k-points) to 60 s (bands at 677 k-points) on 16 vCPUs (Intel Xeon), summing to 9.5 min.", "BoltzTraP2, band interpolation and Boltzmann transport, 4 runs (12 atoms, 7 bands): from 10 s (192 irreducible k-points) to 16 s (1,319 irreducible k-points) on 4 vCPUs (AMD EPYC), summing to 49 s.", "BoltzTraP2, band interpolation and Boltzmann transport (12 atoms, 7 bands, 4,063 irreducible k-points): 58 s on 32 vCPUs (Intel Xeon).", "Together these used 3.1 vCPU-hours."]}}